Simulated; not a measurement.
{"formula": "Zr2NbZn", "space_group": "P4/mmm", "property": "surface energy and work function", "of": {"face": "(1 0 0)", "terminations": ["2 Zr, with NbZn at 1.73 Å beneath it as cut", "NbZn, with 2 Zr at 1.73 Å beneath it as cut"]}, "method": {"name": "r²SCAN on a slab", "program": "dft", "known_error": "In our r²SCAN tests, work functions were 0.2 eV too low on average and up to 0.7 (37 faces of 16 crystals), and five elements' mean surface energies within 21% of measurement; compounds' are untested."}, "notes": ["The surface stress is rough: in our test on one face of a metal, it went from 0.8 to 1.9 N/m with the mesh and the thickness.", "The cut breaks 17.9 Zr–Nb (2.94 Å), 17.9 Zr–Zn (2.93 Å), 8.9 Zr–Zr (3.46 Å) and 4.5 Nb–Nb (3.46 Å) bonds per nm², for the two new faces together.", "The slab's two sides differ, so its energy and stress are their means, and any pair of numbers is in the order of the terminations.", "The slab is bare and stoichiometric. A learned potential (PET-OMat) chose its cut and starting positions, from which r²SCAN relaxed it, with its middle held. A reconstruction may have been missed, and no other thickness was tried."], "values": {"mean_surface_energy_J_per_m2": 1.9, "work_function_eV": [3.43, 3.6], "mean_tensile_surface_stress_averaged_over_directions_N_per_m": 1.4, "outer_atoms_move_out_from_slab_middle_A": [{"Zr": -0.12}, {"Nb": -0.23, "Zn": -0.07}]}, "structure": {"cell": {"a": 3.464, "c": 6.461}, "sites": [["Zr", "2g", 0, 0, 0.2509], ["Nb", "1c", 0.5, 0.5, 0], ["Zn", "1d", 0.5, 0.5, 0.5]], "relaxed_in": "r²SCAN", "starting_structure": "a calculated one from the Alexandria database", "slab": {"atoms": 20, "thickness_A": 17.3, "surface_cell": {"a": 3.46, "b": 6.46, "gamma": 90.0}}}, "ground_state": {"method": "r²SCAN", "program": "dft", "energy_above_hull_meV_per_atom": 55, "magnetic_order": "none"}, "run_times": {"this_property": ["The learned potential PET-OMat, first guess at the structure, which DFT may not use (4 atoms): 14 s on 4 vCPUs (AMD EPYC).", "The learned potential PET-OMat, screening and relaxations of candidate slabs, 3 runs (at most 112 atoms): from 29 s (1 face) to 1.9 min (14 faces) on 16 vCPUs (AMD EPYC), summing to 3.0 min.", "r²SCAN relaxation in a fixed cell (8 atoms, 121 k-points, cell with vacuum, 4 steps): 30 s on 4 vCPUs (Intel Xeon).", "r²SCAN relaxation in a fixed cell, 4 runs (cell with vacuum): from 34 s (16 atoms, 66 k-points, 5 steps) to 3.2 min (40 atoms, 33 k-points, 6 steps) on 16 vCPUs (Intel Xeon), summing to 5.6 min.", "r²SCAN single point, 5 runs: from 27 s (4 atoms, 2,816 k-points) to 1.8 min (8 atoms, 1,408 k-points) on 4 vCPUs, summing to 4.9 min.", "r²SCAN single point, 5 runs: from 18 s (8 atoms, 1,408 k-points) to 85 s (20 atoms, 144 k-points, cell with vacuum) on 16 vCPUs, summing to 3.6 min.", "Together these used 3.6 vCPU-hours.", "These runs were for 5 cuts of its faces together."]}}